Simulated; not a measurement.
{"reaction": "[Cu(C₆H₄O₂)₂]²⁻ + e⁻ ⇌ [Cu(C₆H₄O₂)₂]³⁻", "what": "Reduction of Cu(II) with 2 × catecholate, at a net charge of −2, to Cu(I), with no proton", "ligand": {"name": "catecholate", "as_a_neutral_molecule": "C₆H₆O₂", "SMILES_without_its_movable_protons,_and_with_its_donors_numbered": "[O-:1]c1ccccc1[O-:2]"}, "about": "An equilibrium in water at 25 °C and infinite dilution, of the sort that decides what wet etches, cleans and polishes dissolve and keep in solution. A complex here has one central atom, and is given in its lowest form found, with whatever number of bound waters that has. Ions and ligands are crossed to fill series, so many of these species would really precipitate, polymerise or react further, or form too slowly to be seen, and none of that is considered.", "series": ["Reduction of M(II) with 2 × catecholate, at a net charge of −2, to M(I), with no proton", "Reduction of Cu(II) with 2 × L, at a net charge of −2, to Cu(I), with no proton", "Reduction of Cu(II) with n × catecholate, at a net charge of +2 − 2n, to Cu(I), with no proton", "Reduction of Cu(II) with 2 × catecholate, at a net charge of q, to Cu(I), with no proton"], "method": {"solvent": "There are two models of the water, both inside a continuum. The fuller one gives each solute 12 explicit outer waters, beyond any that are bound to its centre. The other has no outer waters. The continuum has no hydrogen bonds, and hydrates small or highly charged ions too weakly, so without outer waters a reaction that neutralises charge is often too favourable by many powers of ten.", "structures": "The learned potential OrbMol-v2, with a cheap continuum and corrections from DFT, searched the number of bound waters, the donors, the protons' places, the shape and the conformation. The lowest forms were then relaxed in B3LYP-D4 by PySCF, in C-PCM water with SMD's radii, with def2-SVP on H to F, def2-TZVP on heavier atoms (less the main groups' f functions), and diffuse functions on N, chalcogens and halogens. They were ranked by their free energy in ωB97M-V, the main method, less 8 kJ/mol for each bound water, which is our estimate of its gain from outer waters. The lowest was given outer waters, as were any close second and any likely form with one or two more bound waters, which may last only among outer ones. The lowest of those was then taken, by that method and the potential's vibrations, or by DFT's own where those were in doubt. It's used in every method. The model with no outer waters uses the form from which that cluster was begun, which needn't be its own lowest. Except under its clusters, a species is described below as it is with no outer waters.", "outer_waters": "The learned potential searched about 250 arrangements of the outer waters on that form, and B3LYP-D4 relaxed the whole of the likeliest cluster in which the solute keeps its protons and ligands. Its vibrations are from one-sided differences of DFT's forces, less the potential's estimate of their anharmonic error. A solute X has the chemical potential of X(H₂O)₁₂, less that of (H₂O)₁₂ at a twelfth of the liquid's concentration. One minimum so stands for the liquid's many arrangements. Bound waters may come off as it relaxes, which leaves more than 12 outer ones, and those further ones are subtracted at water's own chemical potential. The solute's conformation isn't searched again among the waters, so it may keep an inner hydrogen bond that they would really open. A free ligand, or an ion with only water's ligands, usually has the mean of two or three independent searches. Any CCSD(T) value with outer waters is ωB97M-V's, plus what CCSD(T) changes in the reaction without them, in which each proton is for this counted as H₃O⁺ less H₂O. There is none if a species has another form among the waters.", "free_energies": "All methods share the terms for nuclear motion: a rigid rotor with B3LYP-D4's unscaled harmonic vibrations, from differences of its forces, with Grimme's free-rotor entropy for modes under about 100 cm⁻¹. Small imaginary wavenumbers, which waters' nearly free turns often give, count as real. The terms include the spin's multiplicity and the symmetry number, which for a complex and its clusters is that of its donors on the nearest ideal polyhedron, halved if it's chiral and its ligand isn't. A linear complex has the whole molecule's, if that is larger. Other forms, conformers and orbital degeneracy aren't counted. Solutes are at 1 mol/L, and water is the pure liquid.", "stand_ins": "So it searched again, with a closed-shell element standing in for the centre, for the forms and outer waters of [Cu(C₆H₄O₂)₂]²⁻. DFT relaxed both results with the real element, and the second was taken if it was clearly lower or a new form.", "energies": "Final energies are single points by PySCF, in the def2-TZVPD basis with density fitting, in SMD's continuum of water at 25 °C, with SMD18's radii for Br and I and at least 2 Å for each metal. Elements past Kr have def2's scalar-relativistic core potentials, and there is no other relativity, no spin–orbit coupling and no counterpoise correction. The second continuum is C-PCM, with 1.2 times the van der Waals radii (1.32 Å for H, and at least 2.4 Å for metals) and no surface tensions. The values in a vacuum are on the same structures. There most ions with two or more negative charges don't bind their last electrons, which only the basis holds in. Open shells are unrestricted. Several fillings of the centre's open shell were tried where its levels lie close.", "water": "With outer waters, a water molecule's chemical potential is the step from (H₂O)₁₂ to (H₂O)₁₃, by the means of about 16 searches of each. Without them, it's that of one molecule in the continuum, at 55.34 mol/L.", "protons": "With outer waters, the proton's chemical potential is calculated, as the step from (H₂O)₁₂ to H⁺(H₂O)₁₂. Without them it isn't calculated: its hydration free energy is −1112.5 kJ/mol, which Tissandier and colleagues derived from measurements (as given by Kelly, Cramer and Truhlar, J. Phys. Chem. B 111, 408).", "electrons": "The electron is at the standard hydrogen electrode, with H₂ gas at 1 bar calculated in the same method.", "properties": "Charges, spins and Wiberg's bond orders are of ωB97M-V's orbitals in SMD, in intrinsic atomic orbitals that are built on the free atoms' Hartree–Fock orbitals. The frontier levels are that calculation's too, where the lowest empty one is often a diffuse state, and the dipole is about the centre of mass.", "tests": "Of 464 species that were searched again with twice the starts, 13 came out over 14 kJ/mol lower with outer waters, which is 2.5 powers of ten in a constant, and 13 as much higher. The largest fall was 25 kJ/mol. Of 925 searches of outer waters on ions that had several, 1 ended over 25 kJ/mol above their middle one, or the lower of two. Such a stray is left out, but wouldn't be noticed in a complex with a ligand, which nearly always has only one. In 189 reactions with no outer waters, ωB97M-V/def2-QZVPPD was 2.9 kJ/mol from the main method on average (4.2% of their free energies' mean size). In 189 reactions with no outer waters, ωB97M-V by Psi4 was 0.9 kJ/mol from the main method on average (1.3% of their free energies' mean size).", "runs": "The runs below include those on rival forms, whose warnings needn't apply to the forms that are used."}, "results": [{"model": "with 12 outer waters", "equation": "[Cu(C₆H₄O₂)₂]²⁻ + e⁻ ⇌ [Cu(C₆H₄O₂)₂]³⁻", "known_error": "Against 76 potentials that were measured, or follow from measured constants, ωB97M-V's values with 12 outer waters were 0.20 V off on average (34% of their mean size), with a mean error of +0.12. The other methods' average misses were: PBE0-D3(BJ) 0.19, r²SCAN-D4 0.31, CCSD(T) 0.08 (on 12). Between like-charged cases that differ only in the ion or the ligand, the 104 changes were off by 35% of their measured mean size, and 96% of the 83 of 0.2 V or more had the right sign. Within one oxidation state, the 46 changes were off by 14% of their measured mean size, and 100% of the 35 of 0.2 V or more had the right sign. The check of ωB97M-V, whose marks were 0.3 V, 50% and 85%, was passed. For the 12 with this ion, the mean error was −0.09, with a standard deviation of 0.09. Too few have this case's charges or this ligand to give an error for those.", "scatter": "Independent searches of one solute's outer waters scatter by about 6 kJ/mol, which here is a standard deviation of about 0.08 in the value.", "standard potential against the hydrogen electrode, in V": {"ωB97M-V": -0.94, "PBE0-D3(BJ)": -0.82, "r²SCAN-D4": -1.06}, "agreement": "The 3 methods agree in sign, and span 0.24, or 26% of ωB97M-V's value. They share the structures and the model of the water, whose errors aren't in that spread."}, {"model": "with no outer waters", "equation": "[Cu(C₆H₄O₂)₂]²⁻ + e⁻ ⇌ [Cu(C₆H₄O₂)₂]³⁻", "known_error": "Against 76 potentials that were measured, or follow from measured constants, ωB97M-V's values with no outer waters were 0.47 V off on average (83% of their mean size), with a mean error of +0.43. The other methods' average misses were: PBE0-D3(BJ) 0.36, r²SCAN-D4 0.27, LC-ωPBE-D3(BJ) 0.44, CCSD(T) 0.29 (on 12). Between like-charged cases that differ only in the ion or the ligand, the 104 changes were off by 29% of their measured mean size, and 99% of the 83 of 0.2 V or more had the right sign. Within one oxidation state, the 46 changes were off by 18% of their measured mean size, and 100% of the 35 of 0.2 V or more had the right sign. The check of ωB97M-V, whose marks were 0.3 V, 50% and 85%, was missed. For the 12 with this ion, the mean error was +0.38, with a standard deviation of 0.18. Too few have this case's charges or this ligand to give an error for those.", "standard potential against the hydrogen electrode, in V": {"ωB97M-V": -1.3, "PBE0-D3(BJ)": -1.53, "r²SCAN-D4": -1.61, "LC-ωPBE-D3(BJ)": -1.4}, "agreement": "The 4 methods agree in sign, and span 0.31, or 24% of ωB97M-V's value. They share the structures and the model of the water, whose errors aren't in that spread.", "in_another_continuum": {"ωB97M-V in C-PCM": -1.68}}], "free_energy's_parts_kJ_per_mol, with H₂ as the reductant": {"ωB97M-V energy in a vacuum": 2100.6, "ωB97M-V SMD solvation": -830.0, "the protons' cited hydration": -1112.5, "B3LYP-D4 nuclear motion, with spin and symmetry": -32.2, "total with no outer waters": 125.9, "ωB97M-V change to the model with outer waters": -35.4, "total with 12 outer waters": 90.4}, "species": [{"species": "[Cu(C₆H₄O₂)₂]²⁻", "spin": "doublet", "spins_tried": ["doublet"], "ωB97M-V_⟨S²⟩": 0.753, "coordination_number": 4, "shape": "square planar", "bonds_to_the_centre": [{"donor": "phenolic O of C₆H₄O₂", "B3LYP-D4_lengths_Å": [1.954, 1.954, 1.954, 1.954], "ωB97M-V_bond_orders": [0.23, 0.23, 0.23, 0.23]}], "ωB97M-V_charges_e": {"Cu": 1.36, "C₆H₄O₂, on average": -1.68}, "ωB97M-V_spin_on_the_centre": 0.7, "ωB97M-V_levels_eV": {"highest filled": -6.876, "lowest empty": 0.872}, "ωB97M-V_dipole_D": 0.02, "ωB97M-V_SMD_solvation_energy_kJ_per_mol": -710.8, "B3LYP-D4_zero_point_energy_kJ_per_mol": 452.8, "symmetry_number": 4, "searched": {"relaxations by the learned potential": 1056, "constitutions ranked by DFT": 97, "forms that DFT began to relax": 22}, "other_forms": [{"form": "[Cu(C₆H₄O₂)(C₆H₅O₂)(OH)]²⁻", "spin": "doublet", "shape": "square planar", "donors": {"phenolic O of C₆H₅O₂": 1, "phenolic O of C₆H₄O₂": 2, "OH": 1}, "the_ligands'_movable_protons_are_on": {"phenolic O": 1}, "free_energy_above_it_with_no_outer_waters_kJ_per_mol": {"ωB97M-V": 36.9, "PBE0-D3(BJ)": 36.1, "r²SCAN-D4": 31.3, "LC-ωPBE-D3(BJ)": 40.2}}], "B3LYP-D4_harmonic_wavenumbers_cm⁻¹": "31 49 72 85 176 186 187 191 217 318 324 325 328 472 473 511 514 520 543 580 581 612 620 620 634 750 750 760 761 800 805 858 863 869 875 931 931 971 972 1040 1041 1105 1105 1142 1142 1226 1229 1275 1284 1286 1290 1364 1364 1469 1470 1512 1519 1612 1613 1614 1614 3154 3154 3159 3160 3169 3169 3182 3182", "B3LYP-D4_atoms_Å": "Cu 0.000 0.000 0.000; O -0.087 -1.660 -1.027; C 0.991 -2.415 -0.772; C 1.216 -3.667 -1.360; C 2.370 -4.409 -1.049; C 3.305 -3.900 -0.145; C 3.094 -2.645 0.454; C 1.949 -1.894 0.155; O 1.690 -0.693 0.693; H 0.476 -4.057 -2.067; H 2.529 -5.384 -1.519; H 4.205 -4.472 0.099; H 3.821 -2.237 1.164; O 0.083 1.657 1.032; C -0.994 2.413 0.774; C -1.219 3.665 1.362; C -2.371 4.408 1.048; C -3.304 3.900 0.141; C -3.093 2.645 -0.458; C -1.950 1.893 -0.155; O -1.691 0.692 -0.693; H -0.481 4.055 2.070; H -2.530 5.384 1.516; H -4.202 4.474 -0.107; H -3.819 2.239 -1.169", "its_clusters_with_outer_waters": [{"hydrogen_bonds_given_to_the_outer_waters": 0, "hydrogen_bonds_taken_from_them": 9, "ωB97M-V_charge_on_them_e": -0.64, "B3LYP-D4_bonds_to_the_centre_Å": {"phenolic O of C₆H₄O₂": [1.95, 1.955, 1.96, 1.97]}, "ωB97M-V_chemical_potential_less_that_with_no_outer_waters_kJ_per_mol": -57.9}], "the_first_cluster's_B3LYP-D4_atoms_Å": "Cu 0.000 0.000 0.000; O -0.248 -1.786 -0.754; C 0.861 -2.536 -0.564; C 0.973 -3.862 -0.995; C 2.157 -4.579 -0.759; C 3.226 -3.971 -0.094; C 3.122 -2.640 0.341; C 1.946 -1.919 0.111; O 1.776 -0.635 0.495; H 0.131 -4.325 -1.515; H 2.238 -5.615 -1.098; H 4.148 -4.528 0.089; H 3.951 -2.153 0.860; O 0.188 1.770 0.821; C -0.830 2.575 0.453; C -0.892 3.935 0.780; C -2.000 4.702 0.388; C -3.051 4.113 -0.320; C -2.997 2.749 -0.654; C -1.889 1.984 -0.281; O -1.750 0.675 -0.603; H -0.071 4.384 1.344; H -2.039 5.764 0.646; H -3.918 4.708 -0.617; H -3.810 2.272 -1.207; O -0.809 0.923 -3.164; H -0.848 0.001 -3.501; H -1.204 0.826 -2.263; O -1.964 3.406 -3.737; H -2.292 3.590 -2.842; H -1.582 2.504 -3.658; O -2.544 -3.093 -0.208; H -2.498 -3.908 -0.728; H -1.677 -2.636 -0.380; O 1.386 2.417 -2.412; H 0.662 1.824 -2.722; H 0.952 3.017 -1.786; O 3.020 0.284 2.679; H 2.588 -0.138 1.888; H 2.984 1.235 2.438; O 2.643 2.760 1.336; H 3.093 2.348 0.567; H 1.702 2.476 1.193; O -2.817 -0.394 1.886; H -2.578 -0.135 0.975; H -2.129 0.044 2.438; O -3.631 -0.979 -1.743; H -3.435 -1.777 -1.206; H -3.022 -0.304 -1.357; O 3.354 1.131 -0.910; H 2.834 0.452 -0.417; H 2.683 1.562 -1.489; O 1.219 -0.445 4.559; H 1.466 -0.064 5.414; H 1.930 -0.150 3.927; O -1.294 -1.830 -3.279; H -0.839 -1.862 -2.400; H -2.212 -1.613 -3.018; O -0.809 0.973 3.286; H -0.346 1.270 2.469; H -0.134 0.451 3.779"}, {"species": "[Cu(C₆H₄O₂)₂]³⁻", "spin": "singlet", "coordination_number": 4, "shape": "irregular, and nearest to seesaw", "bonds_to_the_centre": [{"donor": "phenolic O of C₆H₄O₂", "B3LYP-D4_lengths_Å": [1.942, 1.943, 2.414, 2.419], "ωB97M-V_bond_orders": [0.21, 0.21, 0.06, 0.06]}], "ωB97M-V_charges_e": {"Cu": 0.66, "C₆H₄O₂, on average": -1.83}, "ωB97M-V_levels_eV": {"highest filled": -6.39, "lowest empty": 1.07}, "ωB97M-V_dipole_D": 0.24, "ωB97M-V_SMD_solvation_energy_kJ_per_mol": -1540.8, "B3LYP-D4_zero_point_energy_kJ_per_mol": 444.8, "symmetry_number": 1.0, "searched": {"relaxations by the learned potential": 264, "constitutions ranked by DFT": 22, "forms that DFT began to relax": 9}, "other_forms": [{"form": "[Cu(C₆H₄O₂)₂]³⁻", "spin": "singlet", "shape": "T-shaped", "donors": {"phenolic O of C₆H₄O₂": 3}, "free_energy_above_it_with_no_outer_waters_kJ_per_mol": {"ωB97M-V": -1.5, "PBE0-D3(BJ)": -2.9, "r²SCAN-D4": 0.0, "LC-ωPBE-D3(BJ)": -3.4}}], "B3LYP-D4_harmonic_wavenumbers_cm⁻¹": "17 23 39 76 81 94 106 171 174 178 277 304 305 426 430 476 477 511 526 586 586 587 588 610 618 741 742 754 755 783 783 849 851 874 874 912 914 954 955 1046 1047 1102 1102 1136 1136 1229 1230 1275 1280 1297 1299 1337 1337 1456 1457 1510 1512 1591 1591 1598 1598 3133 3134 3139 3139 3153 3154 3170 3171", "B3LYP-D4_atoms_Å": "Cu 0.000 0.000 0.000; O -1.296 -1.183 1.664; C -2.407 -0.477 1.746; C -3.488 -0.843 2.581; C -4.672 -0.089 2.665; C -4.806 1.072 1.903; C -3.750 1.469 1.061; C -2.557 0.733 0.958; O -1.570 1.133 0.152; H -3.379 -1.755 3.179; H -5.479 -0.417 3.327; H -5.719 1.673 1.954; H -3.842 2.379 0.457; O -0.164 -1.582 -1.816; C 1.060 -2.065 -1.917; C 1.415 -3.060 -2.855; C 2.722 -3.570 -2.962; C 3.722 -3.088 -2.118; C 3.405 -2.097 -1.170; C 2.107 -1.572 -1.040; O 1.832 -0.634 -0.131; H 0.628 -3.437 -3.519; H 2.946 -4.340 -3.707; H 4.746 -3.470 -2.186; H 4.181 -1.709 -0.500", "forms_compared_with_outer_waters": {"about": "Each is from its own search, and as DFT left it. Their free energies are by ωB97M-V and the learned potential's vibrations, and are unsure by about 10 kJ/mol. ", "forms": [{"form": "[Cu(C₆H₄O₂)₂]³⁻", "spin": "singlet", "shape": "tetrahedral", "donors": {"phenolic O of C₆H₄O₂": 4}, "free_energy_kJ_per_mol": 0}, {"form": "[Cu(C₆H₄O₂)₂]³⁻", "spin": "singlet", "shape": "T-shaped", "donors": {"phenolic O of C₆H₄O₂": 3}, "free_energy_kJ_per_mol": 11}]}, "its_clusters_with_outer_waters": [{"hydrogen_bonds_given_to_the_outer_waters": 0, "hydrogen_bonds_taken_from_them": 8, "ωB97M-V_charge_on_them_e": -0.86, "B3LYP-D4_bonds_to_the_centre_Å": {"phenolic O of C₆H₄O₂": [2.097, 2.116, 2.13, 2.147]}, "ωB97M-V_chemical_potential_less_that_with_no_outer_waters_kJ_per_mol": -100.4}], "the_first_cluster's_B3LYP-D4_atoms_Å": "Cu 0.000 0.000 0.000; O -1.019 -0.385 1.813; C -1.914 0.575 2.078; C -2.733 0.540 3.218; C -3.676 1.549 3.475; C -3.807 2.616 2.584; C -2.994 2.672 1.438; C -2.047 1.670 1.160; O -1.287 1.696 0.061; H -2.623 -0.303 3.907; H -4.302 1.493 4.369; H -4.536 3.409 2.771; H -3.089 3.503 0.732; O 0.149 -1.439 -1.586; C 1.418 -1.527 -2.016; C 1.794 -2.369 -3.073; C 3.129 -2.452 -3.503; C 4.109 -1.684 -2.870; C 3.753 -0.835 -1.809; C 2.423 -0.736 -1.366; O 2.065 0.068 -0.359; H 1.019 -2.968 -3.561; H 3.394 -3.116 -4.330; H 5.152 -1.739 -3.194; H 4.513 -0.229 -1.306; O -2.843 1.251 -2.052; H -2.212 1.427 -1.296; H -2.469 0.467 -2.518; O 2.868 2.574 -0.219; H 3.229 2.593 0.693; H 2.592 1.616 -0.334; O -0.241 -3.556 3.667; H -0.889 -3.411 2.937; H 0.189 -2.678 3.751; O -0.199 4.594 -2.726; H 0.019 4.302 -1.801; H -0.066 5.553 -2.718; O 0.790 -0.926 3.579; H 0.654 -0.363 4.355; H 0.057 -0.669 2.922; O 0.356 3.742 -0.204; H -0.270 2.968 -0.082; H 1.261 3.345 -0.193; O -0.833 -3.728 -0.784; H -0.433 -2.858 -1.107; H -0.073 -4.288 -0.573; O 3.057 -0.337 2.062; H 2.278 -0.549 2.626; H 2.685 -0.233 1.137; O -1.696 -0.932 -3.350; H -2.272 -1.711 -3.372; H -0.966 -1.165 -2.690; O -4.945 0.734 -0.328; H -4.233 0.860 -1.003; H -4.614 1.239 0.434; O -1.978 -2.854 1.602; H -1.596 -3.192 0.759; H -1.655 -1.909 1.661; O 3.796 2.245 2.448; H 3.168 2.645 3.067; H 3.519 1.290 2.383"}], "run_times": ["a search by a learned potential (OrbMol-v2, with a cheap continuum), with single points and forces by B3LYP-D4 in C-PCM water in PySCF, 3 runs (31 to 37 atoms): 1,113 to 2,110 s each on 16 vCPUs (AMD EPYC, Intel Xeon).", "relaxation of the likeliest forms by B3LYP-D4 in C-PCM water, in PySCF, 5 runs (28 to 34 atoms): 937 to 1,927 s each on 16 vCPUs (AMD EPYC, Intel Xeon).", "a search by a learned potential (OrbMol-v2, with a cheap continuum and a closed-shell stand-in for the centre), with single points and forces by B3LYP-D4 in C-PCM water in PySCF, 2 runs (34 to 37 atoms): 2,286 to 3,650 s each on 16 vCPUs (AMD EPYC).", "a search by a learned potential (OrbMol-v2, with a cheap continuum), with single points by B3LYP-D4 in C-PCM water in PySCF (3 atoms): 18 s on 8 vCPUs (AMD EPYC).", "relaxation of the likeliest forms by B3LYP-D4 in C-PCM water, in PySCF (3 atoms): 17 s on 4 vCPUs (AMD EPYC).", "vibrations by B3LYP-D4 in C-PCM water, in PySCF, 2 runs (2 to 3 atoms): 5 to 7 s each on 4 vCPUs (AMD EPYC).", "def2-TZVPD single points in PySCF, in four functionals in SMD water, and in ωB97M-V also in C-PCM and a vacuum, 2 runs (2 to 3 atoms): 5 to 11 s each on 4 vCPUs (AMD EPYC).", "def2-TZVPD single points in PySCF, in four functionals in SMD water, and in ωB97M-V also in C-PCM and a vacuum, 6 runs (25 to 28 atoms): 1,100 to 1,860 s each on 8 vCPUs (AMD EPYC, Intel Xeon).", "vibrations by B3LYP-D4 in C-PCM water, in PySCF, 3 runs (25 atoms): 1,088 to 1,426 s each on 16 vCPUs (AMD EPYC, Intel Xeon).", "vibrations by B3LYP-D4 in C-PCM water, in PySCF (28 atoms): 1,187 s on 32 vCPUs (Intel Xeon).", "a search for forms with more bound waters by a learned potential (OrbMol-v2, with a cheap continuum), with single points by B3LYP-D4 in C-PCM water in PySCF, 2 runs (28 to 31 atoms): 167 to 434 s each on 8 vCPUs (AMD EPYC).", "a search of outer waters by a learned potential (OrbMol-v2, with a cheap continuum), 4 runs (61 to 64 atoms): 1,147 to 1,750 s each on 32 vCPUs (AMD EPYC).", "relaxation with outer waters by B3LYP-D4 in C-PCM water, in PySCF, 5 runs (61 to 64 atoms): 1,048 to 2,898 s each on 32 vCPUs (AMD EPYC).", "a search of outer waters by a learned potential (OrbMol-v2, with a cheap continuum), with a closed-shell stand-in for the centre (61 atoms): 1,540 s on 32 vCPUs (AMD EPYC).", "vibrations with outer waters by B3LYP-D4 in C-PCM water, in PySCF, 8 runs (61 atoms): 2,829 to 4,009 s each on 32 vCPUs (AMD EPYC, Intel Xeon).", "def2-TZVPD single points in PySCF, in three functionals in SMD water, 3 runs (61 atoms): 1,997 to 2,108 s each on 32 vCPUs (AMD EPYC, Intel Xeon).", "def2-TZVPD single points in PySCF, in three functionals in SMD water (64 atoms): 1,531 s on 60 vCPUs (Intel Xeon).", "relaxation by B3LYP-D4 in C-PCM water, in PySCF (2 atoms): 17 s on 4 vCPUs (AMD EPYC)."]}